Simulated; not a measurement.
{"formula": "AgAuTe4", "space_group": "P2/c", "property": "the elastic constants, and the bulk, shear and Young's moduli", "method": {"name": "small strains, starting from the crystal as relaxed in LDA", "program": "our DFT code", "run_in": "LDA", "as_run": ["Our DFT code strained the relaxed crystal, in LDA."], "by_quantity": ["bulk modulus: LDA, Hill's mean"], "in_general": "The cell is strained slightly along each independent direction, its atoms are relaxed, and the elastic constants are read from the stresses, in the ground state's own method and magnetic order. The moduli are Hill's means for a dense polycrystal at 0 K. They say how a perfect crystal gives at first, and nothing of when it yields or breaks. Our DFT code, VASP or ABINIT gives the forces and stresses, and our own scripts fit the constants to them. Outside our DFT code they also relax the atoms, and they correct VASP's stress for its cutoff."}, "notes": ["Our DFT code strained the relaxed crystal, in LDA."], "caution": "Some of these results are doubtful; see the notes after them.", "structure": {"cell": {"a": 8.732, "b": 4.291, "c": 10.061, "beta": 124.52}, "sites": [["Ag", "2e", 0, 0.004, 0.25], ["Au", "2b", 0.5, 0.5, 0], ["Te", "4g", 0.1916, 0.4789, 0.2007], ["Te", "4g", 0.3139, 0.0657, 0.0508]], "relaxed_in": "LDA", "starting_structure": "a measured one from the Crystallography Open Database"}, "values": {"bulk_modulus_in_GPa": 41, "shear_modulus_in_GPa": 26, "Young's_modulus_in_GPa": 65}, "notes_on_the_results": {"notes": ["Elastic constants in GPa (atoms relaxed under strains of about 2%, x along a and y in the plane of a and b): C₁₁ = 76.3, C₁₂ = 31.8, C₁₃ = 27.4, C₂₂ = 49.9, C₂₃ = 17.8, C₃₃ = 111, C₄₄ = 21.0, C₅₅ = 31.8, C₆₆ = 42.2, C₁₅ = −6.9, C₂₅ = −9.5, C₃₅ = 15.0, C₄₆ = −8.4.", "A polycrystal, by Hill's mean: bulk modulus 41.3 GPa, shear modulus 26.3 GPa, Young's modulus 65.2 GPa, Poisson's ratio 0.24.", "A strain moves atoms by up to 0.07 Å, so a constant may depend on the strain's size."]}, "run_times": {"this_calculation": ["Our DFT code, LDA relaxation in a fixed cell for the elastic constants, 9 runs (12 atoms, 686 k-points): from 52 s (4 steps) to 4.5 min (6 steps) on 16 vCPUs, summing to 29 min.", "Our DFT code, LDA single point for the elastic constants (12 atoms, 686 k-points): 17 s on 16 vCPUs (AMD EPYC).", "Together these used 7.8 vCPU-hours."]}}